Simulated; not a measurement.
{"formula": "C22H30CdCl2N10O6S2", "space_group": "P-1", "property": "electric field gradients and quadrupole couplings", "method": {"name": "r²SCAN+rVV10", "program": "dft", "known_error": "In our tests on 74 crystals, 83 quadrupole couplings of various elements lay typically 10% from the measured ones, and within 25% four times in five, though small ones can be far off."}, "notes": ["The gradients are for atoms at rest. Vzz is the tensor's principal value of largest size. A coupling is the size of eQVzz/h, for the isotope's tabulated quadrupole moment Q (Stone, IAEA, INDC(NDS)-0833, 2021). A site's number counts its element's sites in the structure's order.", "Our tests had no ²H, and no ¹⁴N in a molecule. Where water or a CH₃, NH₃ or NH₄ group turns, a measured coupling is an average, and can be far smaller."], "caution": "The crystal's structure or ground state is in some doubt; see the notes after the results.", "structure": {"cell": {"a": 8.735, "b": 9.524, "c": 10.398, "alpha": 98.71, "beta": 112.37, "gamma": 104.67}, "sites": [["Cd", "1a", 0, 0, 0], ["C", "2i", 0.0531, 0.5873, 0.6839], ["C", "2i", 0.0582, 0.4508, 0.7148], ["C", "2i", 0.2196, 0.0435, 0.324], ["C", "2i", 0.2036, 0.7023, 0.708], ["C", "2i", 0.2175, 0.4268, 0.7661], ["C", "2i", 0.2415, 0.7346, 0.0657], ["C", "2i", 0.2886, 0.0305, 0.5682], ["C", "2i", 0.363, 0.6784, 0.7614], ["C", "2i", 0.3712, 0.5397, 0.7879], ["C", "2i", 0.4591, 0.4805, 0.1641], ["C", "2i", 0.4917, 0.2211, 0.5182], ["O", "2i", 0.1222, 0.2846, 0.4325], ["O", "2i", 0.2404, 0.4721, 0.3665], ["O", "2i", 0.24, 0.1003, 0.2289], ["N", "2i", 0.1146, 0.388, 0.3753], ["N", "2i", 0.2778, 0.612, 0.1008], ["N", "2i", 0.3358, 0.0877, 0.4621], ["N", "2i", 0.3704, 0.8503, 0.0755], ["N", "2i", 0.4412, 0.6053, 0.1396], ["H", "2i", 0.0618, 0.6343, 0.3023], ["H", "2i", 0.0999, 0.9494, 0.298], ["H", "2i", 0.1647, 0.9358, 0.5136], ["H", "2i", 0.1755, 0.52, 0.0866], ["H", "2i", 0.194, 0.809, 0.6897], ["H", "2i", 0.2247, 0.3212, 0.7906], ["H", "2i", 0.2734, 0.1192, 0.6375], ["H", "2i", 0.3387, 0.9346, 0.0331], ["H", "2i", 0.3485, 0.3867, 0.1534], ["H", "2i", 0.3921, -0.0065, 0.6365], ["H", "2i", 0.3995, 0.7973, 0.3981], ["H", "2i", 0.4665, 0.3185, 0.5646], ["H", "2i", 0.4897, 0.8402, 0.0935], ["H", "2i", 0.484, 0.7668, 0.7847], ["H", "2i", 0.5251, 0.2437, 0.4313], ["S", "2i", 0.03, 0.7299, 0.0163], ["Cl", "2i", 0.2285, 0.0751, 0.8961]], "relaxed_in": "r²SCAN+rVV10", "starting_structure": "a measured one from the Crystallography Open Database"}, "values": {"sites": {"Cd": {"Vzz_1e21_V_per_m2": 2.21, "asymmetry": 0.75}, "C1": {"Vzz_1e21_V_per_m2": -3.03, "asymmetry": 0.62}, "C2": {"Vzz_1e21_V_per_m2": 3.11, "asymmetry": 0.27}, "C3": {"Vzz_1e21_V_per_m2": 3.58, "asymmetry": 0.56}, "C4": {"Vzz_1e21_V_per_m2": 3.29, "asymmetry": 0.26}, "C5": {"Vzz_1e21_V_per_m2": 3.16, "asymmetry": 0.19}, "C6": {"Vzz_1e21_V_per_m2": 2.56, "asymmetry": 0.53}, "C7": {"Vzz_1e21_V_per_m2": 3.14, "asymmetry": 0.08}, "C8": {"Vzz_1e21_V_per_m2": 3.13, "asymmetry": 0.1}, "C9": {"Vzz_1e21_V_per_m2": 3.07, "asymmetry": 0.28}, "C10": {"Vzz_1e21_V_per_m2": 2.53, "asymmetry": 0.46}, "C11": {"Vzz_1e21_V_per_m2": 3.31, "asymmetry": 0.16}, "O1": {"Vzz_1e21_V_per_m2": -22.2, "asymmetry": 0.67, "isotope": "17O", "quadrupole_coupling_size_MHz": 13.8, "highest_NQR_line_MHz": 3.85}, "O2": {"Vzz_1e21_V_per_m2": -22.1, "asymmetry": 0.68, "isotope": "17O", "quadrupole_coupling_size_MHz": 13.7, "highest_NQR_line_MHz": 3.82}, "O3": {"Vzz_1e21_V_per_m2": -11.3, "asymmetry": 0.7, "isotope": "17O", "quadrupole_coupling_size_MHz": 7.02, "highest_NQR_line_MHz": 1.95}, "N1": {"Vzz_1e21_V_per_m2": -2.38, "asymmetry": 0.16, "isotope": "14N", "quadrupole_coupling_size_MHz": 1.17, "highest_NQR_line_MHz": 0.928}, "N2": {"Vzz_1e21_V_per_m2": -8.69, "asymmetry": 0.58, "isotope": "14N", "quadrupole_coupling_size_MHz": 4.3, "highest_NQR_line_MHz": 3.85}, "N3": {"Vzz_1e21_V_per_m2": -7.42, "asymmetry": 0.09, "isotope": "14N", "quadrupole_coupling_size_MHz": 3.67, "highest_NQR_line_MHz": 2.84}, "N4": {"Vzz_1e21_V_per_m2": -6.29, "asymmetry": 0.48, "isotope": "14N", "quadrupole_coupling_size_MHz": 3.11, "highest_NQR_line_MHz": 2.7}, "N5": {"Vzz_1e21_V_per_m2": -10.8, "asymmetry": 0.32, "isotope": "14N", "quadrupole_coupling_size_MHz": 5.36, "highest_NQR_line_MHz": 4.45}, "H1": {"Vzz_1e21_V_per_m2": 2.9, "asymmetry": 0.04, "isotope": "2H", "quadrupole_coupling_size_MHz": 0.2, "highest_NQR_line_MHz": 0.152}, "H2": {"Vzz_1e21_V_per_m2": 2.53, "asymmetry": 0.1, "isotope": "2H", "quadrupole_coupling_size_MHz": 0.175, "highest_NQR_line_MHz": 0.135}, "H3": {"Vzz_1e21_V_per_m2": 2.74, "asymmetry": 0.09, "isotope": "2H", "quadrupole_coupling_size_MHz": 0.189, "highest_NQR_line_MHz": 0.146}, "H4": {"Vzz_1e21_V_per_m2": 3.0, "asymmetry": 0.23, "isotope": "2H", "quadrupole_coupling_size_MHz": 0.208, "highest_NQR_line_MHz": 0.168}, "H5": {"Vzz_1e21_V_per_m2": 2.88, "asymmetry": 0.05, "isotope": "2H", "quadrupole_coupling_size_MHz": 0.199, "highest_NQR_line_MHz": 0.152}, "H6": {"Vzz_1e21_V_per_m2": 2.74, "asymmetry": 0.05, "isotope": "2H", "quadrupole_coupling_size_MHz": 0.19, "highest_NQR_line_MHz": 0.145}, "H7": {"Vzz_1e21_V_per_m2": 2.69, "asymmetry": 0.06, "isotope": "2H", "quadrupole_coupling_size_MHz": 0.186, "highest_NQR_line_MHz": 0.142}, "H8": {"Vzz_1e21_V_per_m2": 3.13, "asymmetry": 0.18, "isotope": "2H", "quadrupole_coupling_size_MHz": 0.216, "highest_NQR_line_MHz": 0.172}, "H9": {"Vzz_1e21_V_per_m2": 2.63, "asymmetry": 0.11, "isotope": "2H", "quadrupole_coupling_size_MHz": 0.182, "highest_NQR_line_MHz": 0.142}, "H10": {"Vzz_1e21_V_per_m2": 2.72, "asymmetry": 0.08, "isotope": "2H", "quadrupole_coupling_size_MHz": 0.188, "highest_NQR_line_MHz": 0.144}, "H11": {"Vzz_1e21_V_per_m2": 2.78, "asymmetry": 0.07, "isotope": "2H", "quadrupole_coupling_size_MHz": 0.192, "highest_NQR_line_MHz": 0.147}, "H12": {"Vzz_1e21_V_per_m2": 2.73, "asymmetry": 0.06, "isotope": "2H", "quadrupole_coupling_size_MHz": 0.189, "highest_NQR_line_MHz": 0.145}, "H13": {"Vzz_1e21_V_per_m2": 3.26, "asymmetry": 0.14, "isotope": "2H", "quadrupole_coupling_size_MHz": 0.225, "highest_NQR_line_MHz": 0.177}, "H14": {"Vzz_1e21_V_per_m2": 2.73, "asymmetry": 0.07, "isotope": "2H", "quadrupole_coupling_size_MHz": 0.189, "highest_NQR_line_MHz": 0.145}, "H15": {"Vzz_1e21_V_per_m2": 2.84, "asymmetry": 0.06, "isotope": "2H", "quadrupole_coupling_size_MHz": 0.196, "highest_NQR_line_MHz": 0.15}, "S": {"Vzz_1e21_V_per_m2": 20.9, "asymmetry": 0.18, "isotope": "33S", "quadrupole_coupling_size_MHz": 35.1, "highest_NQR_line_MHz": 17.6}, "Cl": {"Vzz_1e21_V_per_m2": 6.93, "asymmetry": 0.35, "Vzz_axis": "at 80° to the line to its nearest atom, an H", "isotope": "35Cl", "quadrupole_coupling_size_MHz": 13.7, "highest_NQR_line_MHz": 6.98}}}, "ground_state": {"method": "r²SCAN+rVV10", "program": "dft", "energy_above_hull_meV_per_atom": 299, "magnetic_order": "none"}, "notes_on_the_results": {"notes": ["By Löwdin's projections, Cl's p orbital along the axis of Vzz holds 1.84 electrons, and the two across it 1.93 each on average. These counts move charge from anions to cations, so they compare only between sites with like neighbours, and to about 0.03 electron. In our tests an imbalance of under 0.2 electron followed the gradient poorly.", "The remaining notes are on the crystal's structure and ground state.", "Its volume ends 6% smaller than in the measured structure from which it began. The calculation leaves out thermal and zero-point expansion.", "In our tests on crystals of molecules, so narrow a gap in r²SCAN+rVV10 was typically 25 to 40% narrower than HSE06's, which may itself be too narrow."]}, "run_times": {"this_property": ["r²SCAN+rVV10 single point with electric field gradients (73 atoms, 64 k-points): 40 s on 16 vCPUs (AMD EPYC).", "r²SCAN+rVV10 single point (73 atoms, 64 k-points): 48 s on 16 vCPUs (AMD EPYC).", "Together these used 23 vCPU-minutes."]}}